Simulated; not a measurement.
{"formula": "La3GaO6", "space_group": "Cmc2_1", "property": "point defect", "of": {"defect": "N on O's site", "site": ["O", "4a", 0, 0.4547, 0.6992]}, "method": {"name": "r²SCAN supercell at one k-point, searched from several starting structures in PBEsol, relaxed in VASP, given its energies by single points in our DFT code, corrected for its size, and set against HSE06's band edges", "program": "VASP 6.6.1 for the supercells' structures, with our DFT code for their energies, our DFT code for the band edges and the permittivity, and pydefect 0.10.1 for the correction", "known_error": "Twenty-four acceptors' levels were 0.26 eV from measured ones on average, and mostly too deep; formation energies were 0.5 eV off for Schottky and Frenkel pairs, nearly all in halides, and a like calculation of neutral oxygen vacancies was 0.8 eV off. All those tests but the oxygen vacancies' had VASP's energies for the supercells, and not our DFT code's. The cells weren't relaxed again in our DFT code, which would usually change the energies only slightly. A capture's relaxation and emission peak are more sensitive to that."}, "notes": ["No charge more positive than +3 was calculated, though it may reach one, so a level may be missing, and the formation energy too high. Each charge's spin was chosen at a k-point that splits degenerate levels, and in PBEsol unless another came close there, so a higher one may be the true one. Only the nearest neighbours are listed, so longer bonds may be left out. HSE06 often makes so wide a gap too narrow, by a few tenths of an eV or, in the widest, by over 2 eV, so levels may lie further from one edge or both than is given, and one just inside the true gap may be missed. The edges' error also passes into the formation energies of charged states, and of those with a shallow or localised carrier.", "The remaining notes are on the crystal's structure and ground state.", "The gap in r²SCAN is typically 20 to 30% too narrow, by our tests."], "caution": "Some of these results are doubtful; see the notes after them.", "values": {"host_band_gap_eV": 5.48, "stable_charges": null, "transition_levels": [{"charges": "+3/+2", "above_valence_band_eV": null, "below_conduction_band_eV": null}, {"charges": "+2/+1", "above_valence_band_eV": null, "below_conduction_band_eV": null}, {"charges": "+1/0", "above_valence_band_eV": null, "below_conduction_band_eV": null}, {"charges": "0/-1", "above_valence_band_eV": 2.34, "below_conduction_band_eV": 3.14}], "formation_energy_with_fermi_level_at_valence_band_top_eV": {"+3": null, "+2": null, "+1": null, "0": 2.41, "-1": 4.75}, "formation_energy_with_fermi_level_in_mid_gap_eV": 2.01, "growth_for_these_energies": {"favours_the_defect": "most", "chemical_potentials_from_elements_at_0_K_eV": {"N": -1.03, "O": -3.68}, "in_equilibrium_with": ["N₂ gas at 1000 K and 1 bar", "solid La₂O₃ from the Materials Project", "solid GaN from the Materials Project"]}, "unpaired_electrons": {"+3": null, "+2": null, "+1": 0, "0": 1, "-1": 0}, "capture_of_a_carrier": {"charge_before": 0, "captures": "electron", "zero_phonon_line_eV": 3.14, "relaxation_energy_eV": null, "mean_phonon_energy_meV": null, "huang_rhys_factor": null, "classical_barrier_to_nonradiative_capture_eV": null, "emission_peak_if_radiative_eV": null, "emission_width_at_300_K_eV": null}}, "structure": {"cell": {"a": 9.404, "b": 11.829, "c": 5.684}, "sites": [["La", "4a", 0, 0.1053, 0], ["La", "8b", 0.1937, 0.3929, 0.0375], ["Ga", "4a", 0, 0.3085, 0.5752], ["O", "4a", 0, 0.286, 0.2537], ["O", "4a", 0, 0.4547, 0.6992], ["O", "8b", 0.1516, 0.2402, 0.7365], ["O", "8b", 0.159, 0.0114, 0.2719]], "relaxed_in": "r²SCAN", "starting_structure": "a calculated one from the Materials Project"}, "ground_state": {"method": "r²SCAN", "program": "our DFT code", "energy_above_hull_meV_per_atom": 0, "magnetic_order": "none"}, "notes_on_the_results": {"notes": ["Charges from +3 to −1 were calculated, in a supercell of 60 atoms whose images lie 9.5 Å apart. There, at one mean-value k-point, away from Γ, VASP relaxed 19 defect structures with PBEsol, and then, with r²SCAN, the best at each charge that the defect held. A relaxation stops, often at its first step in the second functional, once it is predicted to gain under 4 meV more in the first or 8 meV in the second, and that gain is counted. One that runs out of steps may have up to 50 meV left. The size correction (after Kumagai and Oba) uses a static permittivity of 16.4 to 18.5 by axis. Of three sites it is on the one that is lowest at a charge of −1, by 0.16 and 0.59 eV in PBEsol. Its other charges were started only there, and on another site its levels may differ. Of the four sites that O has, only three were calculated.", "Aligned by the mean electrostatic potential, HSE06's valence-band top lies 0.68 eV below r²SCAN's, and its conduction-band bottom 0.35 eV above r²SCAN's, whose gap is 4.45 eV with the supercell's settings. Unless it is said below, a deep level stays put while those edges move, so its depth changes by that edge's shift.", "The formation energies and levels are from single points in our DFT code with r²SCAN, at the same k-point, on the structures that VASP relaxed: the perfect cell's and the defect's at charges of +3, +2, +1, 0 and −1. The elements' energies are our DFT code's too, as the chemical potentials are. The structures, the spins, the orbitals that decide which states count and the relaxation that follows a capture are VASP's. So are r²SCAN's own gap and band edges above, and the energy by which the perfect crystal traps a carrier, which therefore compares only roughly with the energies here.", "At a charge of −1, it has 1 Ga at 1.88 Å and 4 La at 2.64 to 2.69 Å, where O had 1 Ga at 1.87 Å and 4 La at 2.72 to 2.75 Å. At a charge of 0, with one unpaired electron and 79% of the atoms' spin on one N, it has 1 Ga at 1.93 Å and 4 La at 2.64 to 2.91 Å, where O had 1 Ga at 1.87 Å and 4 La at 2.72 to 2.75 Å. At a charge of +2, with one unpaired electron and 89% of the atoms' spin on one N and one O, it has 1 O at 1.38 Å, 1 Ga at 1.99 Å and 2 La at 2.65 to 2.73 Å, where O had 1 Ga at 1.87 Å and 4 La at 2.72 to 2.75 Å (of which 2 La are now 3.46 to 3.63 Å away), and lies 1.0 Å off the site, and one O atom has moved 0.8 Å towards the defect's site. At a charge of +3, with two unpaired electrons and 87% of the atoms' spin on one N and one O, it has 1 O at 1.28 Å and 2 La at 2.82 to 2.91 Å, where O had 1 Ga at 1.87 Å and 4 La at 2.72 to 2.75 Å (of which 2 La are now 3.48 to 3.65 Å away and 1 Ga is now 2.17 Å away), and lies 1.0 Å off the site, and one O atom has moved 0.8 Å towards the defect's site.", "At a charge of +1 it or the atoms near it can rearrange, but the best such structure that was found misses being stable by 0.17 eV where it comes nearest: it has 1 O at 1.55 Å, 1 Ga at 2.05 Å and 4 La at 2.64 to 2.89 Å, where O had 1 Ga at 1.87 Å and 4 La at 2.72 to 2.75 Å, and lies 0.3 Å off the site, and one O atom has moved 1.3 Å towards the defect's site.", "At a charge of 0 the defect can capture an electron from the conduction-band bottom, which frees 3.14 eV. The energy that the atoms then give to phonons is too sensitive to the small forces that were left on the initial structure, so it isn't given, and nor is what follows from it. Any error in HSE06's gap passes into these energies. The electron is taken from its band's edge, though by this method it first traps itself in this crystal, by 0.50 eV, which would lower the zero-phonon line by as much.", "Much of the conduction-band bottom lies on La, whose 4f levels r²SCAN misplaces, so the defect's levels are less sure than usual.", "The closed shell at a charge of +1 came out unstable beside a stable open one, from whose structure it wasn't started. So a lower form or spin of it may have been missed, and its energy and levels aren't settled.", "These numbers aren't settled, and are only for information. With the Fermi level at the valence-band top, the formation energy came out at 0.81 eV at a charge of +1.", "N₂ and O₂ are taken as no richer than at 1000 K and 1 bar, and all else is at 0 K. With the Fermi level near enough to the valence-band top, or less than 0.73 eV below the conduction-band bottom, its energy may be below zero, and if so it would form until it had pushed the Fermi level back.", "At one or more charges, the potentials at the distant atoms, on which the correction for the supercell's size is aligned, disagree among themselves. So that correction is unusually uncertain there, and the values that it's likeliest to spoil aren't given.", "With two or more holes, this defect may have a lower structure than the search found, since the atoms around it can then bond or move in more ways than were tried. So the values that this is likeliest to change aren't given, and the others are for the structures that were found."]}, "run_times": {"this_property": ["Our DFT code, r²SCAN single point, 7 runs: from 17 s (20 atoms, 32 k-points) to 82 s (60 atoms, 1 k-point, spin-polarised) on 4 vCPUs, summing to 6.1 min.", "Our DFT code, HSE06 single point with band energies (20 atoms, 16 k-points, bands at 1 k-point): 1.8 min on 16 vCPUs (AMD EPYC).", "Our DFT code, r²SCAN single point with band energies (20 atoms, 54 k-points, bands at 4 k-points): 24 s on 4 vCPUs (AMD EPYC).", "Our DFT code, r²SCAN DFPT Γ-point phonons, permittivity and Born charges with their ground state (20 atoms, 32 k-points, further k-points of its own for the field's response): 55 s on 16 vCPUs (AMD EPYC).", "pydefect, finite-size charge corrections, 22 runs: 2 to 4 s each on 4 vCPUs, summing to 54 s.", "Its runs, timed or not, include those on the perfect crystal, and any on an element, but not those behind its hull of competing phases."]}}